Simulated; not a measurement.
{"formula": "C2H7N4O5PZn", "space_group": "P2_1/c", "property": "band gap under pressure", "method": {"name": "r²SCAN+rVV10, from cells of slightly less and more volume with the shape and atoms relaxed, at 0 K", "program": "dft", "known_error": "In our tests of r²SCAN on nine mostly stiff crystals without moments, the gap's dE/d ln V was on average 1.0 eV from the measured one and its dE/dP 7 meV per GPa, though a soft crystal's error per GPa can be many times that."}, "notes": ["Its molecules, chains or layers are only weakly bound to one another, so the modulus, and any slope per GPa, is rough.", "The remaining notes are on the crystal's structure and ground state.", "The gap in r²SCAN+rVV10 is typically 20 to 30% too narrow, by our tests."], "caution": "Some of these results are doubtful; see the notes after them.", "values": {"gap_slope_with_pressure_meV_per_GPa": null, "gap_slope_with_log_volume_eV": null, "least_direct_gap_slope_with_log_volume_eV": null, "hydrostatic_bulk_modulus_GPa": 36.5}, "structure": {"cell": {"a": 13.213, "b": 5.053, "c": 10.508, "beta": 97.06}, "sites": [["Zn", "4e", -0.0008, 0.1853, 0.1429], ["C", "4e", 0.3018, 0.194, 0.868], ["C", "4e", 0.3983, 0.69, 0.4629], ["P", "4e", 0.1268, 0.7008, 0.1189], ["O", "4e", 0.0411, 0.68, 0.6946], ["O", "4e", 0.1079, 0.0968, 0.5993], ["O", "4e", 0.1154, 0.6564, 0.4876], ["O", "4e", 0.2308, 0.7379, 0.6901], ["O", "4e", 0.4649, 0.688, 0.3893], ["N", "4e", 0.2173, 0.1673, 0.369], ["N", "4e", 0.3182, 0.5084, 0.4528], ["N", "4e", 0.3689, 0.2555, 0.7891], ["N", "4e", 0.395, 0.6396, 0.0593], ["H", "4e", 0.1725, 0.1929, 0.4402], ["H", "4e", 0.2088, 0.0042, 0.3105], ["H", "4e", 0.2557, 0.5565, 0.4966], ["H", "4e", 0.337, 0.651, 0.1158], ["H", "4e", 0.3567, 0.0817, 0.2336], ["H", "4e", 0.4332, 0.1465, 0.7914], ["H", "4e", 0.4462, 0.0116, 0.5719]], "relaxed_in": "r²SCAN+rVV10", "starting_structure": "a calculated one from the Materials Project"}, "ground_state": {"method": "r²SCAN+rVV10", "program": "dft", "energy_above_hull_meV_per_atom": 14, "band_gap_eV": 4.95, "magnetic_order": "none"}, "notes_on_the_results": {"notes": ["With 2% less and more volume (steps of 0.02 in ln V), and the shape and atoms relaxed, the pressure changes by +0.80 and −0.65 GPa, which is a bulk modulus of 36.5 GPa. Each 1% of volume changes a by 0.54%, b by 0.10% and c by 0.31%, and the angles too.", "The r²SCAN+rVV10 gap changes by +78 meV when squeezed and by −104 meV when stretched. Those make no single slope. The squeezed side alone gives a dE/d ln V of −3.91 eV and the stretched side −5.21, and neither counts as a result.", "The least direct gap changes by +70 meV when squeezed and by −93 meV when stretched. Those make no single slope. The squeezed side alone gives a dE/d ln V of −3.51 eV and the stretched side −4.64, and neither counts as a result."]}, "run_times": {"this_property": ["r²SCAN+rVV10 relaxation in a fixed cell, 9 runs (80 atoms, 60 k-points): from 17 s (1 step) to 1.8 min (7 steps) on 16 vCPUs, summing to 9.4 min.", "r²SCAN+rVV10 single point with band energies, 3 runs (80 atoms, 16 k-points, bands at 49 k-points): 23 to 46 s each on 16 vCPUs, summing to 96 s.", "Together these used 2.9 vCPU-hours."]}}